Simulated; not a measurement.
{"formula": "C20H22O6", "space_group": "C2", "property": "refractive index and optical absorption", "method": {"name": "r²SCAN+rVV10 by independent particles, moved to HSE06's gap, without excitons, local fields, phonons or spin–orbit coupling", "program": "dft", "known_error": "In our tests on three crystals of molecules or rare-gas atoms the refractive index was 6 to 9% too high, partly because their relaxed cells are denser than the measured ones."}, "notes": ["The onsets rest on HSE06's gap, which is too narrow in such crystals, and leave out excitons, which lower a real edge and so take back much of that error, or reverse it. In our two tests, that gap lay 0.3 and 0.4 eV above the measured edge of absorption.", "Coordinates of k are in the reciprocal axes of the conventional cell.", "The remaining notes are on the crystal's structure and ground state.", "In a crystal of molecules, the gap in r²SCAN+rVV10 was typically 35 to 45% narrower than by G₀W₀ in our tests."], "structure": {"cell": {"a": 17.05, "b": 4.805, "c": 9.806, "beta": 93.78}, "sites": [["C", "4c", 0.0062, 0, 0.4243], ["C", "4c", 0.058, 0.0857, 0.8116], ["C", "4c", 0.0636, 0.268, 0.2581], ["C", "4c", 0.0713, 0.9972, 0.6651], ["C", "4c", 0.1222, 0.4942, 0.2365], ["C", "4c", 0.1348, 0.5839, 0.1044], ["C", "4c", 0.1668, 0.6061, 0.3474], ["C", "4c", 0.1923, 0.7825, 0.0842], ["C", "4c", 0.2236, 0.8061, 0.3267], ["C", "4c", 0.237, 0.893, 0.1951], ["H", "4c", 0.0298, 0.9146, 0.8647], ["H", "4c", 0.0397, 0.8124, 0.4016], ["H", "4c", 0.0696, 0.601, 0.7065], ["H", "4c", 0.0847, 0.069, 0.2183], ["H", "4c", 0.1139, 0.1351, 0.8667], ["H", "4c", 0.0989, 0.5006, 0.0184], ["H", "4c", 0.1131, 0.1388, 0.6216], ["H", "4c", 0.1548, 0.5425, 0.4497], ["H", "4c", 0.2025, 0.8528, -0.0181], ["H", "4c", 0.2185, 0.5494, 0.8191], ["H", "4c", 0.2431, 0.3966, 0.5865], ["O", "4c", 0.0096, 0.3289, 0.8151], ["O", "4c", 0.052, 0.2411, 0.3971], ["O", "4c", 0.1061, 0.7291, 0.6666]], "relaxed_in": "r²SCAN+rVV10", "starting_structure": "a measured one from the Crystallography Open Database"}, "values": {"refractive_index_at_long_wavelengths": 1.7, "electronic_permittivity": 2.89, "refractive_index_at_589_nm": 1.73, "refractive_index_at_589_nm_by_polarisation": {"along b": 1.7, "at 7° from a": 1.7, "nearly perpendicular to the ab plane": 1.78}, "birefringence_at_long_wavelengths": 0.072, "birefringence_at_589_nm": 0.079, "abbe_number": 36, "onset_of_direct_absorption_at_1_per_μm_eV": 5.6, "onset_above_band_gap_eV": 0.46, "onset_of_direct_absorption_at_10_per_μm_eV": 5.67, "direct_absorption_at_589_nm_per_μm": 0, "efficiency_of_an_ideal_solar_cell_0.5_μm_thick_by_direct_absorption_percent": 0.0}, "ground_state": {"method": "r²SCAN+rVV10", "program": "dft", "energy_above_hull_meV_per_atom": 214, "magnetic_order": "none"}, "notes_on_the_results": {"notes": ["Every transition is moved up by 1.08 eV, which makes the least direct gap 5.38 eV, as in HSE06. The band gap in HSE06 is 5.14 eV, and without phonons nothing is absorbed between the two.", "The transition across r²SCAN+rVV10's least direct gap, at the zone-boundary point k = (1, 0, 0), is weak: its Kane energy 2|p|²/m is 0.01 eV, as a mean over polarisations. The first transition at that point whose mean Kane energy is 1 eV or more lies 0.38 eV higher.", "The polarisations' onsets lie close together: their spread, from where one reaches 1 per μm to where all do, is 0.05 eV.", "Up to 12 eV, the mean ε₂, smoothed by 0.1 eV, has a peak of 6.5 at 6.4 eV.", "The remaining notes are on the crystal's structure and ground state.", "Its volume ends 6% smaller than in the measured structure from which it began. The calculation leaves out thermal and zero-point expansion."]}, "run_times": {"this_property": ["HSE06 single point with band energies (48 atoms, 15 k-points, bands at 8 k-points): 35 s on 16 vCPUs (AMD EPYC).", "r²SCAN+rVV10 single point with independent-particle optics (48 atoms, 48 k-points, 174 bands, k·p interpolation between the k-points): 40 s on 16 vCPUs (AMD EPYC).", "r²SCAN+rVV10 single point with independent-particle optics (48 atoms, 48 k-points, 1 k-point for the optics, 69 empty bands): 35 s on 16 vCPUs (AMD EPYC).", "Together these used 29 vCPU-minutes."]}}